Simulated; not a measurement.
{"formula": "Hg2CdTe3", "space_group": "Cc", "property": "Seebeck coefficient against doping and temperature", "of": {"carriers": "electrons"}, "method": {"name": "Boltzmann equation at a constant relaxation time, on HSE06's bands with spin–orbit coupling, as our own script fitted them to its levels and r²SCAN's", "program": "The DFT code and BoltzTraP2 26.3.1", "known_error": "In our tests on five undoped semimetals at 300 K, it had the wrong sign in two, and missed the measured coefficients by 8 to 79 μV/K, while it gave another, Fe₂VAl, a false gap of about 1 eV. In later tests with the DFT code on ScAs and WSi₂, whose bands overlap by over 1 eV, it had the right signs, and missed their small coefficients by up to 7 μV/K. In our tests on 16 doped crystals with gaps under 1 eV in r²SCAN, it missed 66 measured coefficients by 20 μV/K in the median, and nine in ten by under 70."}, "notes": ["BoltzTraP2 interpolated the bands from 262 k-points that symmetry leaves distinct, and misses further points near the edges by about 1 meV.", "The undoped values hang on the gap, and the coefficient above all on the assumption that electrons and holes have the same relaxation time. At 300 K they hold only for a perfect crystal, since a real one's defects can outnumber so few carriers.", "Each mass is that of one parabolic band with as many electrons and the same conductivity or Seebeck coefficient. Those are of the electrons alone, and count the undoped crystal's own among them.", "The values without an axis are for grains of all orientations side by side. In so low a symmetry the axes are the conductivity's principal ones, which are found anew at each doping and temperature.", "While one sign of carrier conducts, the coefficient depends on how the relaxation time changes with energy, and not on its length. The second set of values has scattering in proportion to the density of states, which in doped crystals missed measurements by more, nearly always falling short, and sometimes had the wrong sign.", "Doping only moves the Fermi level in the static crystal's bands, which is crude at 10²¹ per cm³. Phonon drag and polarons are left out, and whether the crystal can be so doped or so heated isn't calculated."], "caution": "Some of these results are doubtful; see the notes after them.", "values": {"net_doping_per_cm3": [1e+18, 1e+19, 1e+20, 1e+21], "seebeck_coefficient_microvolt_per_K": {"300 K": [-89, -35, null, null], "600 K": [-144, -71, null, null], "900 K": [-118, -103, null, null]}, "seebeck_coefficient_with_scattering_by_density_of_states_microvolt_per_K": {"300 K": [-24, 0, null, null], "600 K": [-68, -5, null, null], "900 K": [-71, -16, null, null]}, "seebeck_coefficient_by_axis_microvolt_per_K": {"best conducting": {"300 K": [-88, -35, null, null], "600 K": [-144, -71, null, null], "900 K": [-119, -103, null, null]}, "second": {"300 K": [-89, -35, null, null], "600 K": [-144, -71, null, null], "900 K": [-118, -103, null, null]}, "third": {"300 K": [-89, -35, null, null], "600 K": [-144, -71, null, null], "900 K": [-118, -103, null, null]}}, "conductivity_over_relaxation_time_1e18_per_ohm_m_s": {"300 K": [0.65, 3.4, null, null], "600 K": [0.65, 3.3, null, null], "900 K": [1.1, 3.1, null, null]}, "conductivity_over_relaxation_time_by_axis_1e18_per_ohm_m_s": {"best conducting": {"300 K": [0.65, 3.5, null, null], "600 K": [0.65, 3.3, null, null], "900 K": [1.1, 3.1, null, null]}, "second": {"300 K": [0.64, 3.4, null, null], "600 K": [0.65, 3.3, null, null], "900 K": [1.1, 3.1, null, null]}, "third": {"300 K": [0.64, 3.4, null, null], "600 K": [0.64, 3.3, null, null], "900 K": [1.1, 3.1, null, null]}}, "undoped_seebeck_coefficient_microvolt_per_K": {"300 K": -246, "600 K": -136, "900 K": -103}, "undoped_seebeck_coefficient_with_scattering_by_density_of_states_microvolt_per_K": {"300 K": -245, "600 K": -115, "900 K": -82}, "undoped_seebeck_coefficient_by_axis_microvolt_per_K": {"best conducting": {"300 K": -247, "600 K": -137, "900 K": -104}, "second": {"300 K": -248, "600 K": -136, "900 K": -104}, "third": {"300 K": -243, "600 K": -134, "900 K": -102}}, "undoped_conductivity_over_relaxation_time_1e18_per_ohm_m_s": {"300 K": 0.03, "600 K": 0.35, "900 K": 0.97}, "undoped_conductivity_over_relaxation_time_by_axis_1e18_per_ohm_m_s": {"best conducting": {"300 K": 0.03, "600 K": 0.36, "900 K": 0.98}, "second": {"300 K": 0.03, "600 K": 0.35, "900 K": 0.97}, "third": {"300 K": 0.03, "600 K": 0.35, "900 K": 0.97}}, "undoped_carriers_of_each_sign_per_cm3": {"300 K": 3e+16, "600 K": 5.4e+17, "900 K": 2e+18}, "fermi_level_above_the_conduction_band_bottom_eV": {"300 K": [0.11, 0.34, null, null], "600 K": [0.09, 0.32, null, null], "900 K": [0.12, 0.3, null, null]}, "conductivity_mass_in_electron_masses": {"300 K": [0.044, 0.082, null, null], "600 K": [0.052, 0.086, null, null], "900 K": [0.069, 0.092, null, null]}, "seebeck_mass_in_electron_masses": {"300 K": [0.031, 0.054, null, null], "600 K": [0.037, 0.056, null, null], "900 K": [0.046, 0.06, null, null]}, "highest_power_factor_over_relaxation_time_1e10_W_per_m_K2_s": {"300 K": 0.52, "600 K": 1.7, "900 K": 3.4}, "doping_at_that_power_factor_per_cm3": {"300 K": 4e+17, "600 K": 5e+18, "900 K": 3e+19}, "seebeck_coefficient_at_that_power_factor_microvolt_per_K": {"300 K": -129, "600 K": -92, "900 K": -76}, "with_a_coefficient_of_at_least_100_microvolt_per_K": {"highest_power_factor_over_relaxation_time_1e10_W_per_m_K2_s": {"600 K": 1.7, "900 K": 3.3}, "doping_at_that_power_factor_per_cm3": {"600 K": 4e+18, "900 K": 1e+19}, "seebeck_coefficient_at_that_power_factor_microvolt_per_K": {"600 K": -101, "900 K": -101}}, "gap_of_these_bands_eV": 0.18}, "structure": {"cell": {"a": 7.987, "b": 13.836, "c": 7.992, "beta": 109.48}, "sites": [["Hg", "4a", 0, 0.0832, 0], ["Hg", "4a", 0.0005, 0.25, 0.5005], ["Cd", "4a", -0.0003, 0.4166, 0.9997], ["Te", "4a", 0.3745, 0.4165, 0.1249], ["Te", "4a", 0.3755, 0.0829, 0.1256], ["Te", "4a", 0.3757, 0.2498, 0.6253]], "relaxed_in": "r²SCAN+rVV10", "starting_structure": "a calculated one from the Alexandria database"}, "ground_state": {"method": "r²SCAN+rVV10", "program": "dft", "energy_above_hull_meV_per_atom": 4, "magnetic_order": "none"}, "notes_on_the_results": {"notes": ["The bands are r²SCAN's, corrected by a fit to HSE06's own levels at 36 k-points. Near the edges the fit misses a point that is left out of it by about 6 meV, on average.", "The bands have a gap of 0.18 eV, against next to no gap or overlap in r²SCAN with spin–orbit coupling. HSE06 was made self-consistent on a thin k-mesh, which can widen a narrow gap by about 0.05 eV.", "Within 0.3 eV of their bottom, the conduction bands have minima at Γ (one valley).", "The undoped crystal's own electrons and holes change the coefficient by 10 μV/K or more up to 10¹⁸ per cm³ at 600 K and up to 10¹⁸ at 900 K, and the second set's often at heavier doping and lower temperature too. Those values hang on the gap, and on giving electrons and holes the same relaxation time.", "A null Seebeck coefficient at one doping is where the Fermi level would lie over 0.5 eV beyond the gap, which wasn't calculated.", "The highest power factor is sought among the dopings of 10¹⁷ to 10²¹ per cm³ that give the coefficient the carriers' own sign, and leave the Fermi level within 0.5 eV of the gap. At 600 and 900 K its coefficient is under 100 μV/K in size, so the carriers' own conduction of heat would leave a poor thermoelectric.", "The remaining notes are on the crystal's structure and ground state.", "In r²SCAN+rVV10, a gap as narrow as this crystal's is often half the real one, or less."]}, "run_times": {"this_property": ["r²SCAN single point (12 atoms, 3×3×3 k-mesh): 18 s on 4 vCPUs (AMD EPYC).", "r²SCAN single point (12 atoms, 240 k-points): 31 s on 16 vCPUs (AMD EPYC).", "r²SCAN single point with band energies, 3 runs (12 atoms, 5×5×5 k-mesh): from 20 s (bands at 5 k-points) to 43 s (bands at 193 k-points) on 16 vCPUs (AMD EPYC), summing to 84 s.", "r²SCAN+SOC single point with band energies, 7 runs (12 atoms, 135 k-points): from 76 s (bands at 18 k-points) to 2.5 min (bands at 69 k-points) on 16 vCPUs, summing to 14 min.", "Gaussian-process model of a hybrid's correction to the bands, 3 runs: 2 to 3 s each on 4 vCPUs, summing to 7 s.", "HSE06+SOC single point with band energies, 5 runs (12 atoms, 12 k-points, bands at 6 k-points, light settings): 2.3 to 4.5 min each on 32 vCPUs, summing to 18 min.", "BoltzTraP2, band interpolation and Boltzmann transport (12 atoms, 10 bands, 262 irreducible k-points): 19 s on 4 vCPUs (AMD EPYC).", "BoltzTraP2, band interpolation and search for valleys (12 atoms, 10 bands, 262 irreducible k-points): 13 s on 4 vCPUs (AMD EPYC).", "Together these used 14 vCPU-hours."]}}